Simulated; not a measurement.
{"property": "capture of carriers at a defect's level", "host": "wurtzite GaN", "formula": "GaN", "space_group": "P6_3mc", "defect": "Li on a site of Ga next to an interstitial Be", "symbol": "Li_Ga–Be_i", "level": "(+1/0)", "method": "Every value is calculated by DFT, and not measured, in our plane-wave PAW DFT code. Each is under its method's name: the screened hybrid HSE06; DD-r²SCAN, which is r²SCAN with a share of 1/ε∞ = 0.184 of unscreened exact exchange; the middle-range hybrid HISS; or plain r²SCAN, whose gap is too narrow. The cell has 156 sites, on r²SCAN's lattice, with one mean-value k-point and smooth cutoffs centred on 480 eV (HSE06 and HISS) and 510 eV (DD-r²SCAN and r²SCAN). Each charge's start came from a search of many sites, shapes and spins in r²SCAN and HSE06, on an earlier build. HSE06 relaxed those starts. To find two states that a downhill path joins, one charge's structure is then given the other charge and relaxed. Each method relaxed both states at those spins, and followed each along the line through the minima, with closed shells kept unpolarised. Lower electronic states were searched for at both minima's structures, and not at the other points. The points take a looser SCF tolerance than the default, which moved a test's energy by under 0.2 meV. Where the carrier leaves its orbital on the defect, the difference of the two curves is extended as a straight line. Levels have Kumagai and Oba's correction (Phys. Rev. B 89, 195205), and count from that method's own band edges. The ions beyond the cell are added, as a second vibration that a point charge displaces, to the relaxation energies, Huang–Rhys factors, light, barriers and cross-sections. Cross-sections follow Alkauskas, Yan and Van de Walle (Phys. Rev. B 90, 075202), on each method's anharmonic curves. All take HSE06's electron–phonon coupling with the bands within 26 meV of the edge, uncorrected for the cell's charge, and a point charge's Sommerfeld factor at HSE06's harmonic mean mass. That analysis is by our own code. There is no spin–orbit coupling, dispersion term, vibrational entropy or narrowing of the gap by vibrations.", "lab_check": {"result": "This kind missed most of the marks that were set before it was compared with measurements. Only its levels passed. The figures are HSE06's, mostly for Si, Ge and GaN, and no gate oxide or silicon nitride was checked.", "levels": "Passed in HSE06 and DD-r²SCAN, and missed in the other two. 55 of 57 were found, and missed by 0.13 eV on average (10% of the gap), and by up to 0.67. DD-r²SCAN's missed by 0.13, HISS's by 0.18 and r²SCAN's by 0.28. Differences within a host missed by 0.14 eV, which is 90% of their mean size, though those over 0.2 eV had the right sign in 93% of pairs. The only three in oxides (Ga₂O₃ and ZnO) were all about 0.4 eV too shallow (34 to 71% of their depth). HSE06's gaps of GaN and AlN are 8% too narrow, and the other hybrids' 5 to 16% too wide. Oxides' gaps may be further off.", "relaxation_energies": "Missed. 20 were too large by 0.17 eV on average (53% of the measured mean), as an offset and not a factor, and the other hybrids' were larger still. In GaN about 0.07 eV of that comes from how the measured ones are defined. Changes within a host were good to 28%, and those over 0.1 eV had the right sign in 96% of pairs. Ten phonon energies were 37% too low, largely as they leave out the ions beyond the cell.", "light": "Missed. All 16 energies were too low, by 0.45 eV on average (17%; DD-r²SCAN's missed by 12% and HISS's by 11%) and by up to 1.3 in ZnO, though changes over 0.2 eV within a host all had the right sign. Ten widths in GaN were within 11% on average, but their order was unreliable.", "cross_sections": "Missed badly. 30 of 44 got a value. The 16 that release under three times their relaxation energy were off by a median factor of 10, and by up to 10⁵. The other 14 were off by a median factor of about 6,000, and by up to 10¹⁰ or more, nearly all too low, as were all 7 at attractive centres.", "barriers": "Missed. The cross-sections' own had a value for only 11, which missed by 0.02 eV on average, or as much as their size. Of the 16 classical barriers on the curves, 8 were under 0.1 eV, and the rest were 0.12 to 2.3 eV. So a high barrier or a small cross-section here doesn't show that the real capture is slow."}, "known_error": "A random sample, of 69 levels of 25 defects, was repeated in HSE06 in a cell about twice as large, at one k-point. In gaps over 2 eV the levels moved by 0.3% of the gap on average, the relaxation energies by 1.5% of their mean and the barriers by 5% of theirs. In narrower gaps those were 1.3%, 7% and 27%, the last mostly in a few cases. Cross-sections typically moved under twofold, but at worst by over 10⁵ (in Ge). By the later, fuller set of those repeats, about one in nine distances between the minima, and one in seven Huang–Rhys factors, moved by 10% or more. Searching 26 crossings in all coordinates changed their barriers by about 20% of their mean, and lowered 5 by over 0.1 eV. In a small cell, VASP's HSE06 repeated 172 sums of the two relaxation energies to 0.3% of their mean in the wider gaps, and to 0.5% in the narrower. In one more it ended in another electronic state, and was 55% higher. A barrier that rests on an extended curve is rough. Searching 61 defects again, with three times the random moves, found a lower state at 7 of their 183 stable charges (4%).", "definitions": "Q is the mass-weighted distance along the straight line from the higher charge's minimum (x = 0) to the lower's (x = 1). A charge's relaxation energy is its energy at the other's structure above its own minimum. Its phonon energy is from the cell's curvature along Q about that minimum, and its Huang–Rhys factor counts the phonons in its relaxation. A barrier on the curves is the least classical energy at which the two states meet, with the carrier at its band's edge. Tunnelling or a crossing off the line can make a real activation energy far lower, and a repulsive centre's field adds to it. Marcus's is (released − λ)²/4λ, for the mean relaxation energy λ, where the two are within twofold. A capture is inverted if it releases more than the final charge's relaxation energy. Light's energies are vertical ones, between the level and that band's edge. They're given where they lie in the gap and both charges keep the carrier on the defect, and don't show that it glows. A width is at half height, for a Gaussian. It takes one vibration along the line for all those in the cell, and so is narrower than they would give wherever soft and stiff ones both take part. A cross-section is for direct capture by many phonons alone, into one final structure, and is the coefficient over √(3kT/m), with the density-of-states mass. It leaves out capture through excited or hydrogen-like states, other vibrations, Auger capture and light, so a real one can be far larger. The carrier is taken to be in its band, though many oxides trap holes by themselves. A host's atom between the sites, with an empty site beside it, has sometimes just swung aside by about 1 Å, with its bonds whole. A small v is a vacancy.", "notes_with_values_in_HSE06_unless_they_name_another_method": ["Some of these results are doubtful; see the notes after them."], "band_gap_eV": {"HSE06": 3.21, "DD-r²SCAN": 3.69, "HISS": 4.06, "r²SCAN": 2.36}, "level_above_valence_band_eV": {"HSE06": 0.23, "DD-r²SCAN": 0.51, "HISS": 0.61, "r²SCAN": -0.12}, "distance_between_the_minima_u½Å": {"HSE06": 1.93, "DD-r²SCAN": 1.97, "HISS": 2.06, "r²SCAN": 0.9}, "longest_move_of_an_atom_Å": {"HSE06": 0.16, "DD-r²SCAN": 0.15, "HISS": 0.16, "r²SCAN": 0.09}, "part_of_each_relaxation_energy_from_ions_beyond_the_cell_eV": 0.14, "states": [{"charge": 1, "net_spin_μB": 1, "structure_in_HSE06": "One Li lies between the sites, with 4 N at 1.91 to 1.98 Å, 1 Be at 1.93 Å and 3 Ga at 2.28 to 2.40 Å. One Be lies 0.75 Å from a 4-fold site of Ga, with 3 N at 1.62 to 1.75 Å and 1 Li at 1.93 Å. Those two atoms are 1.93 Å apart.", "relaxation_is_a_rough_one_from_an_extended_curve_in": "HSE06, DD-r²SCAN and r²SCAN", "relaxation_energy_eV": {"HSE06": 0.52, "DD-r²SCAN": 0.61, "HISS": 0.76, "r²SCAN": 0.2}, "phonon_energy_meV": {"HSE06": 33, "DD-r²SCAN": 34, "HISS": 35, "r²SCAN": 19}, "Huang_Rhys_factor": {"HSE06": 13.0, "DD-r²SCAN": 15.0, "HISS": 19.0, "r²SCAN": 4.7}}, {"charge": 0, "net_spin_μB": 0, "structure_in_HSE06": "One Li lies between the sites, with 4 N at 1.83 to 1.98 Å, 1 Be at 1.88 Å and 3 Ga at 2.24 to 2.36 Å. One Be lies 0.65 Å from a 4-fold site of Ga, with 3 N at 1.62 to 1.77 Å and 1 Li at 1.88 Å. Those two atoms are 1.88 Å apart.", "relaxation_energy_eV": {"HSE06": 0.7, "DD-r²SCAN": 0.74, "HISS": 0.83, "r²SCAN": 0.26}, "phonon_energy_meV": {"HSE06": 36, "DD-r²SCAN": 37, "HISS": 38, "r²SCAN": 35}, "Huang_Rhys_factor": {"HSE06": 17.0, "DD-r²SCAN": 18.0, "HISS": 20.0, "r²SCAN": 5.0}}], "electron_capture": {"reaction": "Li_Ga–Be_i(+1) + e⁻ → Li_Ga–Be_i(0)", "centre": "attractive", "energy_released_eV": {"HSE06": 2.99, "DD-r²SCAN": 3.18, "HISS": 3.45, "r²SCAN": 2.49}, "barrier_rests_on_an_extended_curve_in": "r²SCAN", "barrier_on_the_curves_eV": {"r²SCAN": "over 2.5"}, "Marcus's_barrier_eV": {"HSE06": 2.31, "DD-r²SCAN": 2.32, "HISS": 2.22, "r²SCAN": "over 2.5"}, "emitted_light_eV": {"HSE06": 2.29, "DD-r²SCAN": 2.44, "HISS": 2.62, "r²SCAN": 2.23}, "its_width_at_0_K_eV": {"HSE06": 0.43, "DD-r²SCAN": 0.44, "HISS": 0.46, "r²SCAN": 0.34}, "doubts_on_the_cross_section": "In HSE06 the capture releases over three times its relaxation energy, where one vibration gives far too little, and other routes usually take over. An attractive centre often captures much faster through its hydrogen-like states.", "direct_multiphonon_cross_section_at_300_K_cm²": {"HSE06": "under 1e-24", "DD-r²SCAN": "under 1e-24", "HISS": "under 1e-24", "r²SCAN": "under 1e-24"}, "in_HSE06": {"coupling_eV_per_u½Å": 0.0045, "coupling_taken_at": "Li_Ga–Be_i(+1)", "Sommerfeld_factor_at_300_K": 7.4}}, "hole_capture": {"reaction": "Li_Ga–Be_i(0) + h⁺ → Li_Ga–Be_i(+1)", "centre": "neutral", "energy_released_eV": {"HSE06": 0.23, "DD-r²SCAN": 0.51, "HISS": 0.61, "r²SCAN": -0.12}, "barrier_rests_on_an_extended_curve_in": "DD-r²SCAN", "barrier_on_the_curves_eV": {"HSE06": 0.05, "DD-r²SCAN": 0.01, "HISS": 0.01}, "Marcus's_barrier_eV": {"HSE06": 0.06, "DD-r²SCAN": 0.01, "HISS": 0.01, "r²SCAN": 0.14}, "absorbed_light_that_frees_the_carrier_eV": {"HSE06": 0.93, "DD-r²SCAN": 1.25, "HISS": 1.44, "r²SCAN": 0.14}, "doubts_on_the_cross_section": "A value over 3.2e-14 cm² passes what s-wave scattering allows at 300 K, so it only shows that the capture is very fast.", "direct_multiphonon_cross_section_at_300_K_cm²": {"HSE06": 1.1e-14, "DD-r²SCAN": 6.5e-14, "HISS": 5.5e-14, "r²SCAN": 3e-17}, "its_range_among_the_hybrids_in_decades": 0.8, "in_HSE06": {"coupling_eV_per_u½Å": 0.076, "coupling_taken_at": "Li_Ga–Be_i(+1)", "Sommerfeld_factor_at_300_K": 1.0, "coefficient_at_300_K_cm³_per_s": 1.1e-07, "cross_section_cm²": {"150 K": 1e-14, "450 K": 1.1e-14}, "its_activation_energy_near_300_K_eV": 0.0}}, "agreement_between_methods": {"the_level_lies": {"in the gap's lower half": "HSE06, DD-r²SCAN and HISS", "outside the gap": "r²SCAN"}, "the_lower_barrier_on_the_curves_is": {"the hole's": "HSE06, DD-r²SCAN, HISS and r²SCAN"}, "the_electron's_capture_is": {"inverted": "HSE06, DD-r²SCAN, HISS and r²SCAN"}, "the_hole's_capture_is": {"not inverted": "HSE06, DD-r²SCAN, HISS and r²SCAN"}, "range_of_λ_among_the_hybrids_as_percent_of_its_mean": 26}, "atoms_in_HSE06": {"orbital_that_takes_the_carrier": "By Löwdin's projections at x = 0.5 and one k-point, which can make like atoms differ, it has 58% on N5 (mostly p), 6% on N6 (mostly p) and 5% on N7 (mostly p), and 8% on the half of the atoms that is furthest from the defect.", "bonds_and_near_distances_that_change_most_Å_from_+1_to_0": ["Ga1–N5 2.032 → 1.928", "N5–Li1 1.921 → 1.830", "Ga1–N4 1.974 → 2.046", "Ga4–N5 1.946 → 1.889", "Ga5–N5 1.947 → 1.890", "Li1–Be1 1.931 → 1.875"], "columns": "atom | place at x = 0, in Å from the defect's middle | move to x = 1, in Å | moments at x = 0 and 1, in μB | Bader charges likewise", "nearest_atoms": ["Li1 | -0.39 -0.23 -0.85 | 0.03 0.02 -0.02 | 0.02 0.00 | 0.84 0.83", "Be1 | 0.39 0.23 0.85 | -0.10 -0.06 -0.01 | 0.01 0.00 | 1.70 1.70", "N1 | -0.09 -0.05 2.37 | 0.00 0.00 0.03 | 0.01 0.00 | -1.90 -1.90", "N2 | 1.32 -0.89 -0.11 | 0.02 0.00 0.00 | 0.01 0.00 | -1.90 -1.88", "N3 | -0.11 1.59 -0.11 | 0.01 0.01 0.00 | 0.01 0.00 | -1.90 -1.88", "N4 | -0.19 -0.11 -2.75 | 0.00 0.00 -0.01 | 0.00 0.00 | -1.73 -1.73", "N5 | -1.99 -1.15 -0.34 | 0.13 0.07 0.04 | 0.68 0.00 | -1.32 -1.76", "Ga1 | -1.87 -1.08 -2.36 | -0.04 -0.02 0.14 | 0.02 0.00 | 1.65 1.64", "Ga2 | -0.14 1.79 -2.13 | 0.00 -0.01 0.00 | 0.00 0.00 | 1.66 1.65", "Ga3 | 1.48 -1.01 -2.13 | -0.01 0.00 0.00 | 0.00 0.00 | 1.66 1.65", "Ga4 | -3.40 -0.07 0.46 | 0.07 -0.05 -0.04 | 0.02 0.00 | 1.69 1.69", "Ga5 | -1.76 -2.92 0.46 | 0.00 0.09 -0.04 | 0.02 0.00 | 1.69 1.69", "N6 | -4.95 -1.02 -0.20 | -0.01 0.01 0.01 | 0.04 0.00 | -1.67 -1.69", "N7 | -3.36 -3.79 -0.20 | 0.00 -0.01 0.01 | 0.04 0.00 | -1.67 -1.69"]}, "curves_in_HSE06": {"columns": "x | Q in u½Å | the cell's energy in eV above its own minimum, of Li_Ga–Be_i(+1) | of Li_Ga–Be_i(0). Brackets mark a point that the curve leaves out, as one charge's electrons are changing their state there or before it, and a dash one that wasn't obtained.", "points": ["-2.29 | -4.42 | 2.589 | 5.419", "-1.67 | -3.23 | 1.395 | 3.698", "-1.10 | -2.12 | 0.602 | 2.346", "-0.56 | -1.08 | 0.153 | 1.322", "0.00 | 0.00 | 0.000 | 0.557", "0.25 | 0.48 | 0.029 | 0.316", "0.50 | 0.97 | 0.110 | 0.141", "0.75 | 1.45 | 0.224 | 0.036", "1.00 | 1.93 | (0.332) | 0.000", "1.50 | 2.89 | (0.546) | 0.143", "2.02 | 3.89 | (1.006) | 0.602", "2.55 | 4.92 | – | 1.400", "3.10 | 5.99 | – | 2.599"]}, "host_crystal": {"primitive_cell_Å": ["3.1839 0.0000 0.0000", "-1.5920 2.7574 0.0000", "0.0000 0.0000 5.1846"], "supercell_matrix": [[3, -1, 1], [-2, -3, 2], [1, -2, -2]], "nearest_image_Å": 12.6, "means_over_directions_in_r²SCAN": {"optical_permittivity": 5.43, "static_permittivity": 9.95, "mean_longitudinal_optical_phonon_meV": 91}, "masses_of_one_band_and_valley_in_HSE06": {"electron": {"density_of_states": 0.2, "harmonic_mean": 0.2}, "hole": {"density_of_states": 1.4, "harmonic_mean": 0.51}}}, "notes_on_the_results": {"notes_with_values_in_HSE06_unless_they_name_another_method": ["In Li_Ga–Be_i(+1), Li has left its site.", "In Li_Ga–Be_i(0), Li has left its site.", "The search for starts, in HSE06 or r²SCAN, met a state well under its own lowest Li_Ga–Be_i(0), at this charge or another, in which the host had rearranged further or another defect had formed. That state wasn't taken as a start.", "In Li_Ga–Be_i(0) an atom has taken another's site.", "In r²SCAN the level lies outside the gap, so one of the two charges would give up its carrier to a band.", "In r²SCAN part of the carrier's orbital lies far from the defect's middle, so its values may depend on the cell's size."]}, "run_times": ["HSE06 relaxation and search for lower electronic states in our DFT code, 3 runs (157 atoms): 21 to 25 s each on one H100.", "HSE06 in our DFT code: both charges' relaxations, the points of both curves, and the searches for lower electronic states (157 atoms): 196 s on one H100.", "HSE06 relaxation of the perfect supercell, and band edges in the primitive cell, in our DFT code (156 atoms): 19 s on one H200.", "HSE06 electron–phonon couplings with the band edges in our DFT code (157 atoms): 94 s on one H100.", "DD-r²SCAN in our DFT code: both charges' relaxations, the points of both curves, and the searches for lower electronic states (157 atoms): 231 s on one H100.", "DD-r²SCAN relaxation of the perfect supercell, and band edges in the primitive cell, in our DFT code (156 atoms): 17 s on one H200.", "HISS in our DFT code: both charges' relaxations, the points of both curves, and the searches for lower electronic states (157 atoms): 204 s on one H100.", "HISS relaxation of the perfect supercell, and band edges in the primitive cell, in our DFT code (156 atoms): 28 s on one H200.", "r²SCAN in our DFT code: both charges' relaxations, the points of both curves, and the searches for lower electronic states (157 atoms): 965 s on 32 vCPUs (Intel Xeon Platinum 8488C).", "r²SCAN relaxation of the perfect supercell, and band edges in the primitive cell, in our DFT code (156 atoms): 12 s on one H200."]}